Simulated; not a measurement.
{"formula": "TlSe", "space_group": "I4/mcm", "property": "sound speeds, the Debye temperature, and rough estimates of the thermal conductivity", "method": {"name": "Christoffel's equation for sound, starting from the crystal as relaxed in r²SCAN+rVV10", "program": "dft", "run_in": "r²SCAN+rVV10", "by_quantity": ["Debye temperature, longitudinal speed of sound, transverse speed of sound: r²SCAN+rVV10, from the elastic constants"], "in_general": "The elastic constants, from strained cells in the ground state's own method, give the speeds and the Debye temperature. Cahill's model gives the conductivity of a glass, and Slack's formula a rough one for the crystal, with no scattering calculated and the anharmonicity guessed from Poisson's ratio. In our test on 51 measured crystals, with r²SCAN's elastic constants, Slack's was typically off by a factor of 2.6, either way. The ground state's own program gives the stresses. Our own scripts fit the elastic constants to them, and apply the published formulas."}, "values": {"longitudinal_sound_speed_of_a_polycrystal_in_km/s": 2.48, "shear_sound_speed_of_a_polycrystal_in_km/s": 1.36, "Debye_mean_of_the_sound_speeds_in_km/s": 1.5, "highest_sound_speed_in_any_direction_in_km/s": 3.0, "lowest_sound_speed_in_any_direction_in_km/s": 1.28, "acoustic_impedance_of_a_polycrystal_in_MRayl": 20.7, "Debye_temperature_from_the_elastic_constants_in_K": 147, "least_lattice_thermal_conductivity_at_300_K_by_Cahill's_model_in_W/(m_K)": 0.31, "lattice_thermal_conductivity_at_300_K_by_Slack's_formula_in_W/(m_K)": 1.2}, "structure": {"cell": {"a": 8.023, "c": 7.027}, "sites": [["Tl", "4a", 0, 0, 0.25], ["Tl", "4b", 0, 0.5, 0.25], ["Se", "8h", 0.1802, 0.6802, 0]], "relaxed_in": "r²SCAN+rVV10", "starting_structure": "a measured one from the Crystallography Open Database"}, "notes_on_the_results": {"notes": ["Sound, from the elastic constants by the DFT code's r²SCAN+rVV10: in a polycrystal 2.48 km/s lengthwise and 1.36 in shear, from a bulk modulus of 30.8 GPa, a shear modulus of 15.3 GPa and a density of 8.32 g/cm³. Its acoustic impedance is 20.7 MRayl.", "The three waves' speeds in km/s are 2.39, 1.28 and 1.28 along a; 3.00, 1.28 and 1.28 along c. Over all directions they range from 1.28 to 3.00.", "Debye temperature: 147 K, from a mean speed of 1.50 km/s, which is over the single crystal's directions and weights the slowest waves most.", "Cahill's model gives 0.31 W/(m K) at 300 K for the conductivity that its lattice would have as a glass, which is roughly the least that it could have.", "Slack's formula gives 1.2 W/(m K) at 300 K, for 8 atoms in the primitive cell and a Grüneisen parameter of 1.69, which is only guessed from Poisson's ratio, 0.29. No scattering of phonons was calculated."]}, "run_times": {"this_calculation": ["r²SCAN+rVV10 relaxation in a fixed cell for the elastic constants, 4 runs (8 atoms, 10×10×10 k-mesh): from 51 s (4 steps) to 5.3 min (6 steps) on 16 vCPUs, summing to 9.3 min."]}}